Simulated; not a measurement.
{"formula": "Pd3Se2", "space_group": "R32", "property": "phonon spectrum", "method": {"name": "harmonic phonons by finite displacements in r²SCAN", "program": "The DFT code for the forces and phonopy 4.13 for the dynamical matrices, with our own scripts for the force constants, their interpolation and the sums", "known_error": "In our tests on crystals that r²SCAN makes metals without moments, the entropy at 298 K was typically 2% from the measured one and at worst 13% too low (13 crystals), the highest optical frequency at Γ, without any longitudinal shift, typically 4% and at worst 14% (14), and the zone's boundary wasn't tested. Those tests had phonopy's usual interpolation, and not this one, which hasn't been tested against measurement. It's least sure for the softest sound waves, which it can make too stiff or too soft, and so for the displacements, above all in layers, chains or molecules."}, "notes": ["The force constants are from frozen waves at 6 distinct wavevectors, on a superlattice that is at least 12 Å across.", "The electrons are smeared by 0.15 eV, which weakens any anomaly that comes from the Fermi surface.", "The sums over the modes are given whether or not the crystal survives to each temperature, and leave out anharmonicity, thermal expansion and the electrons' part.", "The k-points can move a metal's low modes far: in our tests a denser mesh raised one by half in one metal, and made a large imaginary one real in another.", "An instability that the Fermi surface causes between the calculated wavevectors could be missed, as could a weak one to a uniform strain.", "The Debye temperature is that of a Debye spectrum with the same mean frequency, and can lie far from the usual one, which rests on the sound waves.", "Wavevectors q are in the reciprocal axes of the conventional cell."], "caution": "The crystal's structure or ground state is in some doubt; see the notes after the results.", "values": {"has_imaginary_modes": false, "highest_frequency_cm-1": 219, "optical_frequencies_at_gamma_cm-1": [116, 128, 128, 129, 140, 140, 170, 170, 177, 211, 211, 212], "frequencies_at_zone_boundary_cm-1": {"q = (1/2, 0, 1/2)": [53, 66, 83, 101, 103, 121, 128, 148, 153, 172, 179, 185, 187, 212, 215], "q = (0, 1/2, 1)": [61, 69, 85, 88, 109, 118, 134, 146, 164, 164, 189, 197, 199, 200, 219], "q = (0, 0, 3/2)": [70, 70, 85, 120, 120, 127, 127, 142, 153, 186, 186, 191, 191, 198, 204]}, "dispersion_cm-1": {"(ζ, 0, 0)": {"ζ = 0": [0, 0, 0, 116, 128, 128, 129, 140, 140, 170, 170, 177, 211, 211, 212], "ζ = 3/8*": [42, 45, 82, 97, 118, 123, 136, 144, 149, 167, 177, 180, 203, 206, 217], "ζ = 3/4*": [61, 75, 82, 92, 110, 128, 130, 150, 154, 174, 184, 188, 198, 204, 212], "ζ = 9/8*": [61, 68, 90, 92, 111, 122, 141, 144, 156, 176, 186, 192, 194, 203, 208], "ζ = 3/2": [61, 69, 85, 88, 109, 118, 134, 146, 164, 164, 189, 197, 199, 200, 219]}, "(ζ, ζ, 0)": {"ζ = 0": [0, 0, 0, 116, 128, 128, 129, 140, 140, 170, 170, 177, 211, 211, 212], "ζ = 1/6*": [32, 36, 67, 101, 122, 127, 132, 144, 146, 167, 175, 180, 205, 207, 216], "ζ = 1/4*": [44, 51, 88, 93, 118, 121, 134, 149, 149, 166, 179, 181, 201, 207, 217], "ζ = 1/3*": [55, 62, 89, 92, 113, 118, 139, 147, 154, 165, 183, 186, 200, 207, 218], "ζ = 1/2": [61, 69, 85, 88, 109, 118, 134, 146, 164, 164, 189, 197, 199, 200, 219]}, "(0, 0, ζ)": {"ζ = 0": [0, 0, 0, 116, 128, 128, 129, 140, 140, 170, 170, 177, 211, 211, 212], "ζ = 3/8*": [31, 31, 62, 112, 117, 119, 132, 141, 144, 167, 180, 184, 199, 206, 217], "ζ = 3/4": [55, 57, 91, 96, 108, 110, 146, 147, 148, 172, 188, 189, 191, 202, 213], "ζ = 9/8*": [61, 69, 91, 99, 114, 127, 140, 141, 156, 178, 189, 191, 196, 200, 203], "ζ = 3/2": [70, 70, 85, 120, 120, 127, 127, 142, 153, 186, 186, 191, 191, 198, 204]}}, "density_of_states": {"bin_width_cm-1": 20, "percent_of_modes": [0, 1, 4, 9, 11, 9, 12, 13, 9, 17, 14]}, "mean_frequency_cm-1": 141, "mean_frequency_by_element_cm-1": {"Pd": 131, "Se": 158}, "debye_temperature_of_the_mean_frequency_K": 271, "widest_gap_cm-1": 0, "zero_point_energy_meV_per_atom": 26.3, "vibrational_free_energy_meV_per_atom": {"50 K": 26, "100 K": 21, "200 K": -1, "298 K": -34, "600 K": -179, "1000 K": -432}, "vibrational_entropy_J_per_K_mol_atoms": {"50 K": 4.2, "100 K": 13.4, "200 K": 27.7, "298 K": 37.0, "600 K": 54.1, "1000 K": 66.7}, "isochoric_heat_capacity_J_per_K_mol_atoms": {"50 K": 8.6, "100 K": 17.6, "200 K": 22.7, "298 K": 23.9, "600 K": 24.7, "1000 K": 24.8}, "isochoric_specific_heat_at_298_K_J_per_g_K": 0.25, "mean_on_site_force_constant_N_per_m": {"Pd": 123, "Se": 125}, "rms_displacement_along_one_axis_at_298_K_Å": {"Pd": 0.088, "Se": 0.083}, "rms_displacement_along_one_axis_at_0_K_Å": {"Pd": 0.038, "Se": 0.04}, "rms_displacement_by_axis_at_298_K_Å": {"Pd": {"c": 0.085, "perpendicular to c": 0.09}, "Se": {"c": 0.082, "perpendicular to c": 0.083}}}, "structure": {"cell": {"a": 6.458, "c": 7.854}, "sites": [["Pd", "9d", 0.2504, 0, 0], ["Se", "6c", 0, 0, 0.2528]], "relaxed_in": "r²SCAN", "starting_structure": "a calculated one from the Open Quantum Materials Database"}, "ground_state": {"method": "r²SCAN", "program": "dft", "energy_above_hull_meV_per_atom": 16, "magnetic_order": "none"}, "notes_on_the_results": {"notes": ["For the interpolation, each force constant is shared among its pair's periodic images, with weights that fall as the seventh power of their distance, and the shares are then adjusted to meet Born and Huang's conditions of rotational invariance and zero stress. That leaves the modes at the superlattice's own wavevectors as they were calculated.", "The zone's boundary is listed only where a wave doubles the cell. The softest mode there has 73% of its kinetic energy on Pd and 27% on Se, and moves the atoms mostly perpendicular to c. Pd moves furthest.", "The spectrum has no gap wider than 6 cm⁻¹.", "The dispersion's lines are in the reciprocal axes of the conventional cell, and run from Γ up to the wave that doubles the primitive cell. A point with * is interpolated, which is least sure for the lowest branches, and can make a real mode imaginary, or an imaginary one real.", "The remaining notes are on the crystal's structure and ground state.", "Learned potentials relaxed some other structures of this formula and put them higher, and DFT didn't calculate them, so one may still be lower."]}, "run_times": {"this_property": ["r²SCAN single point (5 atoms, 1,024 k-points): 28 s on 4 vCPUs (Intel Xeon).", "r²SCAN single point, 36 runs: from 11 s (5 atoms, 1,024 k-points) to 2.1 min (20 atoms, 256 k-points) on 16 vCPUs, summing to 26 min.", "phonopy, phonon spectrum and thermal properties from given force constants (5 atoms): 2 s on 4 vCPUs (AMD EPYC).", "phonopy, phonon spectrum and thermal properties from given force constants (5 atoms): 1 s on 1 vCPU (Intel Xeon).", "phonopy, phonon density of states from given force constants (5 atoms): 1 s on 1 vCPU (Intel Xeon).", "phonopy, phonon dispersion from given force constants (5 atoms): 1 s on 1 vCPU (Intel Xeon).", "Together these used 7.1 vCPU-hours."]}}